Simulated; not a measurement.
{"formula": "InF3", "space_group": "R-3c", "property": "an error bar on a formation energy", "method": {"name": "BEEF-vdW's ensemble, starting from the crystal as relaxed in r²SCAN", "program": "VASP 6.6.1", "settings": {"compare": "elements"}, "run_in": "BEEF-vdW", "as_run": ["Energies in BEEF-vdW, by VASP. Each spread is one standard deviation over its ensemble of functionals, with the structures and densities held.", "The crystal was relaxed again in BEEF-vdW, and its volume grew by 7.4%."], "by_quantity": ["formation energy: BEEF-vdW, with its ensemble's spread"], "in_general": "The crystal, its elements and competing phases are relaxed in BEEF-vdW, a trained functional with an ensemble of variants (Wellendorff et al., 2012). Of our 124 nonmagnetic compounds, 65% had a measured enthalpy within one spread. BEEF-vdW's formation enthalpies were 0.18 eV per atom too shallow for insulators, 0.12 for carbides, nitrides and borides, and about right for intermetallics. The spread misses errors that all variants share, as in NiO. VASP gives the energies, their parts, forces and stresses, and ASE makes the ensemble's members from the parts. Our own scripts step the structures to their minima, take differences between phases, and work out the members' spread and shares."}, "notes": ["Energies in BEEF-vdW, by VASP. Each spread is one standard deviation over its ensemble of functionals, with the structures and densities held.", "It wasn't set against any competing phase."], "structure": {"cell": {"a": 5.296, "c": 14.602}, "sites": [["In", "6b", 0, 0, 0], ["F", "18e", 0.3671, 0, 0.25]], "relaxed_in": "r²SCAN", "starting_structure": "a measured one from the Crystallography Open Database"}, "values": {"formation_energy_in_BEEF-vdW_in_eV_per_atom": -2.618, "spread_of_the_formation_energy_over_BEEF-vdW's_ensemble_in_eV_per_atom": 0.223}, "notes_on_the_results": {"notes": ["The crystal was relaxed again in BEEF-vdW, and its volume grew by 7.4%.", "Formation energy: −2.618 eV per atom, with a spread of 0.223, from tetragonal In (space group I4/mmm) and F₂ molecules."], "on_the_method": {"uncertainty_of_the_calculation": {"formation energy": "0.22 eV per atom"}}}, "run_times": {"this_calculation": ["VASP, BEEF-vdW single point, 2 runs (8 atoms): 32 s (196 k-points) and 33 s (50 k-points, light settings) on 16 vCPUs.", "The learned potential PET-OMat, finite-difference Hessian to precondition DFT's relaxation (8 atoms): 11 s on 4 vCPUs (AMD EPYC).", "VASP, BEEF-vdW relaxation (8 atoms, 50 k-points, 4 steps): 70 s on 16 vCPUs (AMD EPYC).", "VASP, BEEF-vdW single point with its error ensemble, 3 runs: from 24 s (1 atom, 16×16×16 k-mesh) to 3.0 min (2 atoms, 1 k-point) on 16 vCPUs, summing to 3.9 min.", "Together these used 99 vCPU-minutes."]}}